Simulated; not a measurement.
{"formula": "Ga2O3", "space_group": "R-3c", "property": "point defect", "of": {"defect": "Ga vacancy"}, "method": {"name": "r²SCAN supercell at one k-point, searched from several starting structures in PBEsol, corrected for its size, and set against HSE06's band edges, with the energies of the states that are stable or nearly so from a larger supercell of 190 atoms", "program": "VASP 6.6.1, with our DFT code for the band edges and the permittivity, and pydefect 0.10.1 for the correction", "known_error": "This sort of defect wasn't checked systematically, but donors' levels deeper than 0.1 eV were 0.4 eV from measured ones on average, and anion vacancies' 0.6 eV, and localised holes were up to 0.8 eV too deep; formation energies were 0.5 eV off for Schottky and Frenkel pairs, nearly all in halides, and a like calculation of neutral oxygen vacancies was 0.8 eV off; those tests had no larger supercell."}, "notes": ["Charges from +3 to −3 were calculated, in a supercell of 80 atoms whose images lie 10.0 Å apart. There, at one mean-value k-point, away from Γ, VASP relaxed 59 defect structures with PBEsol, and then, with r²SCAN, the best at each charge that the defect held. A relaxation stops, often at its first step in the second functional, once it is predicted to gain under 4 meV more in the first or 8 meV in the second, and that gain is counted. One that runs out of steps may have up to 50 meV left. The size correction (after Kumagai and Oba) uses a static permittivity of 12.3 to 18.0 by axis.", "At a charge of −1 or above, the vacancy's holes can bond the anions around it in many ways. So further starting structures brought those anions together, or moved one towards the empty site. The most promising new structures, if any, were also relaxed in r²SCAN, and count where it finds them clearly lower. A still lower one isn't ruled out.", "The remaining notes are on the crystal's structure and ground state.", "The measured crystal that matches it was made under high pressure, and may be only metastable at normal pressure.", "A real form can lie above another if it is made at high pressure or temperature. DFT can also misrank two forms, as r²SCAN puts rutile above anatase, and hcp Co above bcc.", "The gap in r²SCAN is typically 20 to 30% too narrow, by our tests."], "caution": "Some of these results are doubtful; see the notes after them.", "structure": {"cell": {"a": 4.985, "c": 13.441}, "sites": [["Ga", "12c", 0, 0, 0.1446], ["O", "18e", 0.3036, 0, 0.25]], "relaxed_in": "r²SCAN", "starting_structure": "a measured one from the Crystallography Open Database"}, "values": {"host_band_gap_eV": 4.62, "stable_charges": null, "transition_levels": [{"charges": "-1/-2", "above_valence_band_eV": null, "below_conduction_band_eV": null}, {"charges": "-2/-3", "above_valence_band_eV": 2.41, "below_conduction_band_eV": 2.21, "kind": "hole localised at the defect"}], "formation_energy_with_fermi_level_at_valence_band_top_eV": {"+3": 2.6, "+2": 3.04, "+1": 4.35, "-1": null, "-2": 9.24, "-3": 11.65}, "formation_energy_with_fermi_level_in_mid_gap_eV": 4.62, "growth_for_these_energies": {"favours_the_defect": "most", "chemical_potentials_from_elements_at_0_K_eV": {"Ga": -3.52}, "in_equilibrium_with": ["O₂ gas at 1000 K and 1 bar"]}, "opposite_growth": {"chemical_potentials_from_elements_at_0_K_eV": {"Ga": -0.27}, "in_equilibrium_with": ["solid GaO from our own calculations"], "adds_to_formation_energy_eV": 3.25}, "unpaired_electrons": {"-2": 1, "-3": 0}, "capture_of_a_carrier": {"charge_before": -2, "captures": "electron", "zero_phonon_line_eV": 2.21, "relaxation_energy_eV": 1.21, "mean_phonon_energy_meV": 60, "huang_rhys_factor": 20.3, "classical_barrier_to_nonradiative_capture_eV": 0.21, "emission_peak_if_radiative_eV": 1.0, "emission_width_at_300_K_eV": 0.7}}, "ground_state": {"method": "r²SCAN", "program": "our DFT code", "energy_above_hull_meV_per_atom": 18, "magnetic_order": "none"}, "notes_on_the_results": {"notes": ["Aligned by the mean electrostatic potential, HSE06's valence-band top lies 0.80 eV below r²SCAN's, and its conduction-band bottom 0.27 eV above r²SCAN's, whose gap is 3.55 eV with the supercell's settings. Unless it is said below, a deep level stays put while those edges move, so its depth changes by that edge's shift.", "With r²SCAN, VASP also relaxed the states that are stable or nearly so in a larger supercell, of 190 atoms whose images lie 13.3 Å apart, and corrected them likewise. That changed their energies by +0.15 eV at +3, +0.16 eV at +2, +0.10 eV at +1, −0.03 eV at −2 with the hole trapped, −0.07 eV at −2 with the hole trapped in another way and −0.14 eV at −3. The results include those changes, while the structures, the relaxation that follows a capture and any other state's energy are the first cell's. Counting from the valence-band top, the first cell alone gave (+3/+2) at 0.44 eV; (+2/+1) at 1.37 eV; (+1/−2) unsettled at 1.67 eV; (−2/−3) at 2.51 eV. Not all of that is settled.", "At the level (−2/−3) the hole is localised on a single O (one with 3 Ga neighbours). Its energy is taken from the orbital that it empties, in the distorted cell with that orbital filled, since r²SCAN would spread it out, and moves with the valence-band top from r²SCAN to HSE06.", "At a charge of −3, its 6 nearest O (at first 1.93 to 2.07 Å away) move about 0.15 Å outwards. At a charge of +1, one O atom nearby moves 1.9 Å, into the empty site, and then has 2 O at 1.46 to 1.50 Å. At a charge of +2, with one unpaired electron and 79% of the atoms' spin on three O, one O atom nearby moves 1.9 Å, into the empty site, and then has 2 O at 1.35 to 1.45 Å. At a charge of +3, one O atom nearby moves 1.9 Å, into the empty site, and then has 2 O at 1.30 to 1.41 Å. At a charge of −2 the defect has the localised hole. 75% of its orbital is on one O, with 11% on another O nearby. The first O's 3 bonds to Ga, of 1.84 to 1.92 Å, lengthen by 0.10 Å.", "At a charge of −2 the defect can capture an electron from the conduction-band bottom, which frees 2.21 eV. The atoms then move, by 2.1 amu^½ Å in mass-weighted distance, and give 1.21 eV to phonons, so the emission peaks at 1.00 eV. Of that relaxation, 0.40 eV is the correction for the cell's size, mostly for the ions' polarisation beyond it. The motion and its forces are only those within the cell. By the forces that set off that motion, the phonons' mean energy is 60 meV, and so the Huang–Rhys factor is 20. That makes the band 0.63 eV wide at half its height in the cold, and 0.70 eV at 300 K. The two states' parabolas cross 0.21 eV up, which is the classical barrier to capture without light. Any error in HSE06's gap passes into these energies. Stiff modes rule the phonons' mean energy, so the Huang–Rhys factor is a lower bound. In our tests in GaN, this method's emission peaks were 0.15 to 0.9 eV too low.", "These further numbers aren't settled. States at a charge of 0 and −1 aren't counted, since this method can't put a further, loosely held hole on the same footing as the trapped first one. If they are counted, then by r²SCAN's own states, at +3, +2, +1, 0, −1, −2 and −3, without the trapped one, the metastable (0/−1) lies 1.52 eV above the valence-band top, (+1/−1) lies 1.76 eV above the valence-band top and (−1/−2) lies 1.79 eV above the valence-band top.", "By this method a hole also traps itself in the perfect crystal, by 0.56 eV, so no more than the rest of its depth binds it to the defect. Whether a charge more positive than −1 is stable isn't known, since that turns on an energy that this method can't give.", "These numbers aren't settled, and are only for information. The charges that came out stable are +3, +2, +1, −2 and −3. With the Fermi level at the valence-band top, the formation energy came out at 8.99 eV or less at a charge of −1. A bound isn't a run's energy, but that of the next charge with a weakly bound carrier added. Counted from the valence-band top, the runs put the level (+3/+2) at 0.44 eV, the level (+2/+1) at 1.31 eV and the level (+1/−2) at 1.63 eV.", "O₂ is taken as no richer than at 1000 K and 1 bar, and all else is at 0 K. With the Fermi level less than 0.74 eV below the conduction-band bottom its energy is below zero, so it would form until it had pushed the Fermi level back.", "The size correction reaches 2.2 eV in the first supercell, so the energy at a charge of −3 is less sure. Only the nearest neighbours are listed, so longer bonds may be left out. HSE06 often makes so wide a gap too narrow, by a few tenths of an eV or, in the widest, by over 2 eV, so levels may lie further from one edge or both than is given, and one just inside the true gap may be missed. The edges' error also passes into the formation energies of charged states, and of those with a shallow or localised carrier.", "The remaining notes are on the crystal's structure and ground state.", "The crystal lies 18 meV per atom above another structure of this formula, a measured one (COD 2004987) in space group C2/m."]}, "run_times": {"this_property": ["Our DFT code, r²SCAN single point (10 atoms, 98 k-points): 4 s on 4 vCPUs (AMD EPYC).", "Our DFT code, HSE06 single point with band energies (10 atoms, 4×4×4 k-mesh, bands at 1 k-point): 14 s on 16 vCPUs (AMD EPYC).", "Our DFT code, r²SCAN single point with band energies (10 atoms, 6×6×6 k-mesh, bands at 4 k-points): 6 s on 4 vCPUs (AMD EPYC).", "Our DFT code, r²SCAN DFPT Γ-point phonons, permittivity and Born charges with their ground state (10 atoms, 98 k-points, further k-points of its own for the field's response): 11 s on 16 vCPUs (AMD EPYC).", "pydefect, finite-size charge corrections, 79 runs: 2 to 5 s each on 4 vCPUs, summing to 3.3 min.", "Its runs, timed or not, include those on the perfect crystal, and any on an element, but not those behind its hull of competing phases."]}}